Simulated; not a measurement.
{"formula": "MnPd12In3", "space_group": "P4/mmm", "property": "electric field gradients and quadrupole couplings", "method": {"name": "r²SCAN", "program": "dft", "known_error": "In our tests on 74 crystals, none a known magnet or with a U, 83 quadrupole couplings lay typically 10% from the measured ones, but small ones can be far off, and in four salts with nearly degenerate d orbitals Fe's Mössbauer splittings were mostly 1.6 to 3 times too large."}, "notes": ["Spin–orbit coupling is left out, which can move the gradients at and beside In. In our tests it moved some heavy elements' by next to nothing, and Bi's in Bi₂Se₃ by over half.", "The gradients are those of the magnetic state, whose order, uneven filling of the orbitals or slight distortion can give a site a gradient or an asymmetry that the structure's symmetry forbids. An NQR line leaves out the hyperfine field of that order, which would split it.", "The remaining notes are on the crystal's structure and ground state.", "r²SCAN can give a metal moments that are too large, or that the real one lacks, and can choose the wrong order."], "caution": "Some of these results are doubtful; see the notes after them.", "values": {"sites": null}, "structure": {"cell": {"a": 3.989, "c": 15.773}, "sites": [["Mn", "1a", 0, 0, 0], ["Pd", "1c", 0.5, 0.5, 0], ["Pd", "1d", 0.5, 0.5, 0.5], ["Pd", "2h", 0.5, 0.5, 0.2451], ["Pd", "4i", 0, 0.5, 0.1194], ["Pd", "4i", 0, 0.5, 0.3727], ["In", "1b", 0, 0, 0.5], ["In", "2g", 0, 0, 0.2469]], "relaxed_in": "r²SCAN", "starting_structure": "a calculated one from the Alexandria database"}, "ground_state": {"method": "r²SCAN", "program": "dft", "energy_above_hull_meV_per_atom": 24, "magnetic_order": "antiferromagnetic", "kind_of_order_is_decided_in_this_method": false}, "notes_on_the_results": {"notes": ["The gradients are for atoms at rest. Vzz is the tensor's principal value of largest size, in 10²¹ V/m², and η its asymmetry. C_Q is the size of eQVzz/h, for ¹¹⁵In, which has spin 9/2 and Q = +772 mb (Stone, IAEA, INDC(NDS)-0833, 2021). A site's number counts its element's sites in the structure's order. None is given as a value, since a gradient at In didn't settle.", "At In1, Vzz = +0.134 along c and η = 0, so ¹¹⁵In has C_Q = 2.50 MHz and its highest NQR line at 0.417 MHz. A coarser mesh of k-points changes it by 19%.", "The gradient at In2 didn't settle, since its Vzz of about −0.14 changes by 0.05 on a coarser mesh of k-points.", "By Löwdin's projections, In1's p orbital along the axis of Vzz holds 0.67 electrons, and the two across it 0.67 each on average. These counts move charge from anions to cations, so they compare only between sites with like neighbours, and to about 0.03 electron. In our tests an imbalance of under 0.2 electron followed the gradient poorly.", "Vzz at other sites: Mn −0.02, Pd1 −1.53, Pd2 −4.67, Pd3 −4.00, Pd4 −3.52, Pd5 −4.24.", "At another element's site that isn't called unsure, a coarser mesh of k-points may change the gradient by up to a quarter, or by 0.04 × 10²¹ V/m² where it is small.", "The remaining notes are on the crystal's structure and ground state.", "The magnetic order is undecided, since the lowest states are too close to rank with confidence."]}, "run_times": {"this_property": ["r²SCAN single point with electric field gradients, 2 runs (32 atoms, spin-polarised): 54 s (128 k-points) and 57 s (196 k-points) on 16 vCPUs (AMD EPYC).", "r²SCAN single point (32 atoms, 576 k-points, spin-polarised): 4.1 min on 16 vCPUs (AMD EPYC).", "Together these used 95 vCPU-minutes."]}}